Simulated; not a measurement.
{"formula": "K2ThNpTe4", "space_group": "P2/m", "property": "magnetic ground state among collinear orders", "method": {"name": "r²SCAN+rVV10", "program": "dft", "known_error": "On compounds of Ce, Yb and the actinides in our tests, it told rightly whether a magnet has a net moment or is an antiferromagnet in 29 of 41, and gave moments to 30 of 43 that have no magnetic order."}, "notes": ["The moments are spins alone, and a site's is that within a sphere whose radius is about 0.4 of its atom's shortest bond.", "The values with spin–orbit coupling rest on a further run, with no atom moved and the spins started along c. All the others leave it out. A small change in an actinide's spin doesn't show that the coupling matters little.", "A partly filled 5f shell has several states in r²SCAN, and a calculation can end in one that is up to 0.1 eV per atom above the lowest, with another gap and another ranking of the magnetic orders. In our tests, r²SCAN's volumes for metals with moments on uranium, plutonium or americium ran from 6% too small to 15% too large.", "The moments on neptunium are the spins alone, without the orbital moment, which opposes the spin and is usually as large or larger. The real moments on neptunium, and their order, may be quite different, and in many such metals they vanish.", "The fillings of the 5f orbitals in these states weren't compared, so some of the difference between them may not be a coupling of the spins.", "DFT can miss strong correlation in the 5f bands of neptunium, so the real states at the Fermi level may be quite different.", "r²SCAN+rVV10 can give a metal moments that are too large, or that the real one lacks, and can choose the wrong order."], "caution": "Some of these results are doubtful; see the notes after them.", "values": {"magnetic_order": "antiferromagnetic", "kind_of_order_is_decided_in_this_method": true, "net_moment_μB_per_formula_unit": 0.0, "site_moments_μB": {"Np": [3.89, -3.89]}, "with_spin_orbit": {"sizes_of_spin_moments_μB": {"Np": 3.74}}, "without_it_on_the_same_k_points": {"sizes_of_spin_moments_μB": {"Np": 3.89}}, "list_of_orders": [{"order": "the ground state's order (spins opposed in all of the Np–Np pairs at 4.53 Å, all at 7.82 Å and none at 8.59 Å)", "energy_meV_per_magnetic_atom": -169}, {"order": "spins opposed in all of the Np–Np pairs at 4.53 Å, none at 7.82 Å and all at 8.59 Å", "energy_meV_per_magnetic_atom": -165}, {"order": "spins opposed in all of the Np–Np pairs at 4.53 Å, all at 7.82 Å and all at 8.59 Å", "energy_meV_per_magnetic_atom": -155}, {"order": "spins opposed in all of the Np–Np pairs at 4.53 Å, none at 7.82 Å and none at 8.59 Å", "energy_meV_per_magnetic_atom": -148}, {"order": "parallel spins", "energy_meV_per_magnetic_atom": 0}]}, "structure": {"cell": {"a": 7.84, "b": 4.506, "c": 8.586, "beta": 107.49}, "sites": [["K", "1a", 0, 0, 0], ["K", "1e", 0.5, 0.5, 0], ["Th", "1f", 0, 0.5, 0.5], ["Np", "1g", 0.5, 0, 0.5], ["Te", "2m", 0.2399, 0, 0.7216], ["Te", "2n", 0.258, 0.5, 0.2795]], "relaxed_in": "r²SCAN+rVV10", "starting_structure": "a calculated one from the Alexandria database"}, "ground_state": {"method": "r²SCAN+rVV10", "program": "dft", "energy_above_hull_meV_per_atom": 25}, "notes_on_the_results": {"notes": ["By their coarse meshes of k-points, the list's energies can be several meV off.", "Spins are opposed in all of the Np–Np pairs at 4.51 Å. The spins form alternating (110) layers, 3.9 Å apart.", "This is the lowest state found from eight collinear starts. The list's distances and energies, per Np, are from rougher runs with fewer k-points, on the structure relaxed from parallel spins. With the two compared states relaxed and with the full k-points, this state lies 165 meV per Np below parallel spins. The list leaves out further states, from −7.3 up."]}}